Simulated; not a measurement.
{"material": "amorphous SiO₂/largely crystalline HfO₂ with an oxide layer of 75% Mg and 25% Pr", "family": "dipole layers between amorphous silica and largely crystalline hafnia", "design": {"dopant": "Mg", "codopant": "Pr", "share": 25}, "added_cations_1e14_per_cm2": {"Mg": 5.44, "Pr": 1.81}, "method": "Learned potentials made this structure. NEP89 quenched the two films, and PET-MAD relaxed them, and then, with every mass set to 25 u, melted the middle of the stack at 5000 K, held it at 3200 K for 4.5 ps, cooled it to 1400 K in 9 ps and then to 100 K, and relaxed it. r²SCAN in our DFT code at 500 eV (PAW, Γ point, dipole correction) then relaxed it for up to 12 steps, towards 0.12 eV/Å. Atoms tagged 0 stayed where the potentials put them, and those tagged 2 moved as one body. The undoped stacks' and crystalline oxides' values were calculated beforehand in our DFT code, with the same PAW files. A threshold shift is the vacuum step of a blank, which is the same stack with a layer of HfO₂, less this stack's. The learned potential is poor for open 4f shells, so it melted La in place of Pr, and only the DFT relaxation tells the two apart. There Pr is trivalent, with its 4f electrons held in the core, so their levels are left out of the gap.", "check_against_measurements": "This method missed its check: for six elements, differences between mean shifts were 0.32 V off, where 0.25 was allowed and predicting no change gives 0.44. That supports a large change's direction, and not its size. The other quantities are unchecked. No measured shift was compared for Pr.", "limits": "There is no silicon channel, gate metal or fixed charge, and the layer was put at the interface by hand. The potentials have no explicit long-range electrostatics. PET-MAD's energies favour large dipoles more than r²SCAN's do, so it probably exaggerates differences between layers. The slab's free faces can set its gap. The melt's height is fixed by an assumed volume for each oxide, which the added thickness mostly repeats.", "note": "This is one small glass. Its step scatters from glass to glass by 0.6 to 1.2 V, depending on the layer, so only the mean of many is a prediction. A state's shares are as our DFT code divides it among the atoms, and another division would give other shares.", "caution": "Some of these results are doubtful; see the notes after them.", "zero_of_the_shifts": "The blank only adds HfO₂ to HfO₂, which should shift nothing, yet its vacuum step lies 0.26 ± 0.05 V from that of the stack with no layer, for an unknown cause. So the zero of these shifts is unsure by about that much, and those from the blank were mostly more negative than the measured ones.", "threshold_shift_of_all_cells_V": {"mean": -0.412, "standard_error": 0.072, "cells": 128, "mean_from_the_stack_with_no_layer": -0.147}, "r2SCAN": {"vacuum_step_hafnia_less_silica_eV": -0.55, "slab_gap_eV": 3.314, "highest_filled_state_shares": {"O": 0.92, "Si": 0.01, "Hf": 0.0, "Mg": 0.01, "Pr": 0.06}, "lowest_empty_state_shares": {"O": 0.42, "Si": 0.0, "Hf": 0.58, "Mg": 0.0, "Pr": 0.0}, "threshold_shift_V": -1.076, "largest_force_left_eV_per_angstrom": 0.079, "dopants": {"Mg": {"effective_coordination_number": 4.12, "oxygen_bond_angstrom": 2.028, "share_of_its_oxygens_on_Si": 0.65, "share_of_its_oxygens_on_Hf": 0.55}, "Pr": {"effective_coordination_number": 4.44, "oxygen_bond_angstrom": 2.391, "share_of_its_oxygens_on_Si": 0.4, "share_of_its_oxygens_on_Hf": 0.7}}, "Si_O_Si_bridges": 39, "oxygens_on_one_Si": 18, "O_O_bonds": 0}, "structure_from_the_learned_potentials": {"cell_angstrom": [10.5, 10.5, 29.0], "elements": "O O O Si O Si Si Si O O O O O O Si O Si Si O O O O O O Si O Si O O Si Si Si O Si O O O Si Si O O O O O O O O Si O O O Si O Si O O O O O O Si O Si O Si O Si O Si O Si O O O O O O O Hf O O O O O O Hf Hf Hf O Hf O Hf O O Hf O O O O O O O O O O Hf O O Hf O O O O Hf O Hf Hf O O O O Hf O Hf O O Hf O O O Hf Hf O O Hf Hf Hf Hf O Hf Hf O O Hf O Mg O O Pr O Mg Pr Mg O O O Mg Mg Mg O O", "tags": "10100011111111100111100011000101010111110011101110101110000000100111000011211211212212221111122212121121122211221111222221211221111121222221222111111111111111111", "positions_angstrom": [[6.264, 7.357, 11.848], [4.009, 0.845, 6.063], [0.828, 9.932, 11.918], [4.506, 9.771, 6.178], [3.148, 3.468, 6.531], [2.521, 4.906, 7.127], [3.44, 4.983, 10.112], [8.965, 1.93, 10.149], [2.466, 7.453, 15.741], [10.14, 5.587, 10.712], [0.307, 9.764, 14.859], [8.845, 9.31, 12.993], [2.283, 5.721, 11.018], [9.302, 5.26, 15.647], [1.297, 0.939, 11.393], [4.399, 2.02, 8.423], [7.486, 9.611, 6.37], [3.841, 1.959, 10.004], [3.521, 9.67, 14.884], [2.602, 0.924, 10.377], [6.248, 10.437, 12.724], [7.993, 0.663, 6.228], [10.472, 0.589, 6.613], [8.596, 8.468, 5.955], [6.237, 0.455, 11.17], [9.418, 8.644, 10.585], [9.773, 7.464, 6.511], [3.448, 8.718, 5.467], [9.188, 4.302, 8.641], [3.145, 8.831, 16.276], [3.411, 1.947, 7.126], [8.821, 4.854, 10.103], [0.634, 7.739, 5.622], [10.258, 0.77, 15.167], [2.069, 1.305, 7.784], [0.394, 7.413, 12.398], [2.487, 4.383, 13.628], [10.381, 4.579, 16.662], [0.902, 6.557, 11.062], [8.554, 3.385, 10.776], [2.666, 6.396, 6.419], [0.243, 10.16, 9.009], [7.835, 0.992, 10.997], [3.267, 3.404, 10.409], [1.816, 1.562, 12.776], [9.349, 5.873, 6.438], [5.899, 9.829, 10.099], [10.09, 8.846, 12.088], [1.236, 7.733, 9.976], [8.902, 1.745, 8.507], [5.149, 1.629, 10.932], [9.834, 4.478, 7.152], [4.887, 5.467, 10.619], [7.41, 0.758, 16.104], [10.456, 1.64, 10.747], [1.863, 9.152, 7.307], [10.144, 7.732, 8.088], [6.03, 9.548, 5.597], [9.42, 3.087, 6.347], [0.948, 4.583, 7.301], [9.185, 1.55, 6.906], [3.348, 5.159, 8.484], [6.1, 6.564, 10.487], [7.209, 9.273, 7.933], [2.166, 7.961, 6.193], [6.078, 4.41, 14.778], [10.498, 8.592, 9.38], [7.506, 5.766, 10.132], [1.078, 0.036, 7.669], [4.611, 9.432, 7.776], [5.838, 8.989, 8.731], [5.655, 7.423, 9.119], [9.984, 9.38, 18.267], [1.224, 1.467, 15.508], [1.752, 4.32, 23.48], [7.172, 7.397, 14.998], [0.467, 4.304, 19.968], [4.191, 0.811, 23.53], [10.119, 2.645, 19.222], [9.017, 0.614, 16.233], [1.788, 2.573, 21.524], [4.241, 2.183, 17.85], [1.751, 0.82, 23.477], [7.004, 7.814, 23.481], [8.436, 1.371, 19.403], [5.629, 4.314, 22.007], [0.381, 4.317, 22.005], [8.297, 6.063, 23.105], [3.122, 4.355, 19.371], [3.399, 2.312, 19.665], [1.648, 2.353, 18.384], [4.669, 5.416, 18.334], [5.389, 6.449, 16.582], [4.194, 4.313, 23.531], [5.629, 0.812, 22.008], [9.442, 0.816, 23.533], [7.999, 6.848, 17.489], [1.79, 9.565, 21.523], [6.534, 4.219, 17.47], [9.445, 4.315, 23.53], [0.412, 5.795, 17.666], [0.336, 0.739, 19.948], [9.76, 2.568, 21.715], [6.652, 9.856, 15.75], [9.734, 1.655, 13.921], [8.295, 9.563, 23.106], [9.765, 9.568, 21.717], [4.512, 2.563, 21.717], [8.504, 9.713, 19.557], [9.727, 3.292, 17.394], [7.039, 6.066, 21.522], [9.763, 6.065, 21.712], [8.379, 4.112, 19.557], [5.526, 2.981, 16.065], [8.597, 7.774, 20.05], [6.903, 2.742, 19.183], [8.294, 2.565, 23.108], [4.514, 9.562, 21.715], [7.04, 9.559, 21.524], [7.004, 4.317, 23.478], [1.753, 7.814, 23.474], [6.38, 8.151, 17.019], [1.79, 6.062, 21.518], [1.674, 5.91, 19.357], [5.934, 6.877, 19.126], [4.514, 6.063, 21.715], [0.378, 0.818, 22.007], [5.518, 1.287, 19.915], [3.135, 0.272, 19.447], [5.638, 4.221, 19.895], [1.451, 9.695, 19.253], [2.547, 2.657, 16.607], [9.445, 7.813, 23.527], [6.87, 9.532, 18.473], [0.381, 7.814, 22.003], [5.632, 7.812, 22.008], [3.045, 6.062, 23.103], [3.044, 2.564, 23.106], [4.194, 7.812, 23.531], [7.76, 6.129, 19.463], [3.045, 9.561, 23.105], [7.037, 2.563, 21.525], [7.001, 0.814, 23.478], [7.297, 5.596, 15.851], [3.878, 4.282, 16.522], [2.014, 0.096, 14.109], [1.933, 9.406, 17.257], [6.691, 1.59, 17.302], [0.037, 7.979, 16.488], [3.207, 6.737, 18.479], [8.135, 0.81, 13.16], [3.726, 5.702, 14.512], [5.155, 0.294, 14.517], [0.973, 7.802, 19.866], [4.042, 1.847, 15.273], [4.495, 9.04, 17.2], [4.966, 0.057, 18.487], [1.129, 3.053, 13.897], [7.13, 8.327, 13.235], [6.894, 1.637, 14.81], [1.175, 4.033, 15.856]]}, "structure_after_r2SCAN": {"cell_angstrom": [10.5, 10.5, 29.0], "elements": "O O O Si O Si Si Si O O O O O O Si O Si Si O O O O O O Si O Si O O Si Si Si O Si O O O Si Si O O O O O O O O Si O O O Si O Si O O O O O O Si O Si O Si O Si O Si O Si O O O O O O O Hf O O O O O O Hf Hf Hf O Hf O Hf O O Hf O O O O O O O O O O Hf O O Hf O O O O Hf O Hf Hf O O O O Hf O Hf O O Hf O O O Hf Hf O O Hf Hf Hf Hf O Hf Hf O O Hf O Mg O O Pr O Mg Pr Mg O O O Mg Mg Mg O O", "tags": "10100011111111100111100011000101010111110011101110101110000000100111000011211211212212221111122212121121122211221111222221211221111121222221222111111111111111111", "positions_angstrom": [[6.271, 7.35, 11.843], [4.009, 0.845, 6.063], [0.916, 9.932, 11.745], [4.506, 9.771, 6.178], [3.148, 3.468, 6.531], [2.521, 4.906, 7.127], [3.433, 4.956, 10.115], [9.053, 1.959, 10.125], [2.878, 7.403, 15.434], [10.106, 5.64, 10.71], [0.64, 9.781, 14.586], [8.979, 9.407, 12.95], [2.236, 5.676, 10.953], [9.719, 5.308, 15.306], [1.4, 0.93, 11.287], [4.399, 2.02, 8.423], [7.486, 9.611, 6.37], [3.901, 1.947, 9.998], [3.876, 9.642, 14.64], [2.699, 0.858, 10.268], [6.4, 10.416, 12.62], [7.993, 0.663, 6.228], [10.472, 0.589, 6.613], [8.596, 8.468, 5.955], [6.329, 0.484, 11.107], [9.449, 8.614, 10.588], [9.773, 7.464, 6.511], [3.448, 8.718, 5.467], [9.188, 4.302, 8.641], [3.536, 8.771, 16.012], [3.411, 1.947, 7.126], [8.82, 4.86, 10.107], [0.634, 7.739, 5.622], [10.582, 0.788, 14.92], [2.069, 1.305, 7.784], [0.467, 7.438, 12.378], [2.949, 4.354, 13.312], [10.785, 4.623, 16.331], [0.906, 6.567, 11.033], [8.624, 3.391, 10.792], [2.666, 6.396, 6.419], [0.243, 10.16, 9.009], [7.924, 1.002, 10.92], [3.284, 3.376, 10.388], [2.038, 1.539, 12.617], [9.349, 5.873, 6.438], [5.918, 9.852, 10.071], [10.197, 8.885, 12.059], [1.262, 7.729, 9.937], [8.902, 1.745, 8.507], [5.238, 1.663, 10.901], [9.834, 4.478, 7.152], [4.864, 5.481, 10.633], [7.748, 0.761, 15.858], [10.569, 1.691, 10.666], [1.863, 9.152, 7.307], [10.144, 7.732, 8.088], [6.03, 9.548, 5.597], [9.42, 3.087, 6.347], [0.948, 4.583, 7.301], [9.185, 1.55, 6.906], [3.348, 5.159, 8.484], [6.092, 6.554, 10.48], [7.209, 9.273, 7.933], [2.166, 7.961, 6.193], [6.466, 4.446, 14.469], [10.514, 8.591, 9.376], [7.478, 5.732, 10.115], [1.078, 0.036, 7.669], [4.611, 9.432, 7.776], [5.838, 8.989, 8.731], [5.655, 7.423, 9.119], [10.397, 9.42, 17.963], [1.539, 1.477, 15.314], [2.188, 4.371, 23.151], [7.536, 7.423, 14.767], [0.888, 4.361, 19.641], [4.627, 0.862, 23.201], [10.534, 2.701, 18.908], [9.346, 0.608, 15.992], [2.223, 2.624, 21.194], [4.644, 2.299, 17.55], [2.187, 0.871, 23.147], [7.44, 7.865, 23.152], [8.854, 1.412, 19.084], [6.065, 4.365, 21.678], [0.816, 4.368, 21.676], [8.733, 6.114, 22.776], [3.54, 4.404, 19.077], [3.81, 2.363, 19.357], [2.056, 2.426, 18.09], [5.078, 5.44, 18.021], [5.794, 6.444, 16.284], [4.63, 4.364, 23.202], [6.064, 0.863, 21.679], [9.878, 0.867, 23.203], [8.437, 6.848, 17.18], [2.225, 9.616, 21.193], [6.95, 4.231, 17.134], [9.88, 4.366, 23.201], [0.839, 5.827, 17.329], [0.76, 0.792, 19.625], [10.196, 2.619, 21.386], [6.974, 9.879, 15.48], [10.017, 1.673, 13.699], [8.731, 9.614, 22.777], [10.201, 9.619, 21.388], [4.948, 2.614, 21.388], [8.917, 9.757, 19.246], [10.128, 3.348, 17.077], [7.475, 6.116, 21.192], [10.199, 6.116, 21.382], [8.808, 4.149, 19.239], [5.898, 3.016, 15.77], [9.03, 7.812, 19.732], [7.321, 2.772, 18.878], [8.73, 2.616, 22.778], [4.95, 9.613, 21.385], [7.476, 9.61, 21.194], [7.439, 4.368, 23.148], [2.189, 7.865, 23.145], [6.779, 8.143, 16.749], [2.226, 6.113, 21.189], [2.1, 5.953, 19.033], [6.367, 6.916, 18.787], [4.95, 6.114, 21.385], [0.814, 0.869, 21.678], [5.934, 1.321, 19.596], [3.543, 0.323, 19.082], [6.074, 4.273, 19.574], [1.852, 9.738, 18.932], [2.924, 2.709, 16.311], [9.881, 7.864, 23.198], [7.291, 9.56, 18.165], [0.817, 7.865, 21.673], [6.068, 7.863, 21.678], [3.481, 6.113, 22.774], [3.48, 2.615, 22.777], [4.63, 7.863, 23.202], [8.197, 6.165, 19.161], [3.481, 9.612, 22.776], [7.473, 2.614, 21.195], [7.437, 0.864, 23.148], [7.705, 5.603, 15.557], [4.261, 4.332, 16.191], [2.374, 0.136, 13.974], [2.314, 9.356, 16.951], [7.032, 1.6, 17.04], [0.424, 7.986, 16.199], [3.631, 6.768, 18.146], [8.357, 0.879, 13.021], [4.21, 5.751, 14.223], [5.441, 0.296, 14.356], [1.402, 7.84, 19.537], [4.382, 1.85, 15.022], [4.883, 9.012, 16.928], [5.385, 0.064, 18.196], [1.516, 3.142, 13.641], [7.259, 8.427, 13.099], [7.232, 1.668, 14.573], [1.566, 4.063, 15.52]]}, "notes_on_the_results": {"known_limit": "Where our DFT code holds a lanthanide's 4f shell in the core, it uses pslibrary's PAW files with an added f projector. That projector was set by agreement with VASP, so a repeat in VASP isn't wholly independent. "}, "run_times": ["melt and quench of 2 cells with the learned potential PET-MAD, 64 runs (161 atoms): 2,188 to 4,863 s each on 4 vCPUs (AMD EPYC, Intel Xeon).", "r²SCAN relaxation in our DFT code, 128 runs (161 atoms): 121 to 919 s each on 16 vCPUs (AMD EPYC, Intel Xeon).", "HSE06 single point in our DFT code, 4 runs (161 atoms): 596 to 662 s each on 16 vCPUs (AMD EPYC)."]}